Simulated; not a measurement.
{"formula": "La7RuBr12", "space_group": "R-3", "property": "band gap", "method": {"name": "HSE06, without phonons or spin–orbit coupling", "program": "dft", "known_error": "We have no test on such magnets, and in our tests on 44 magnetic insulators of 3d metals HSE06 missed the measured gap by 0.7 eV on average."}, "notes": ["Whether the gap is direct is judged in the zone of the magnetic cell, which is twice as large as the crystal's primitive cell and folds its bands.", "In our tests on eight semiconductors of Ru or Ir, HSE06's gaps were 0.3 eV wider than measured on average, and r²SCAN's were the nearer in six.", "An atomic sphere holds only a third to three quarters of a 4d or 5d ion's spin.", "The remaining notes are on the crystal's structure and ground state.", "r²SCAN+rVV10 can choose the wrong magnetic order, or give one to a crystal that really has none."], "values": {"band_gap_eV": 0.45, "gap_type": "indirect, but nearly direct", "least_direct_gap_eV": 0.46, "sizes_of_the_largest_moments_within_atomic_spheres_μB": {"Ru": 0.29, "La": 0.11}}, "structure": {"cell": {"a": 15.354, "c": 10.181}, "sites": [["La", "3a", 0, 0, 0], ["La", "18f", 0.0418, 0.1634, 0.3346], ["Ru", "3b", 0, 0, 0.5], ["Br", "18f", 0.0273, 0.5883, 0.1611], ["Br", "18f", 0.0496, 0.191, 0.85]], "relaxed_in": "r²SCAN+rVV10", "starting_structure": "a calculated one from the Alexandria database"}, "ground_state": {"method": "r²SCAN+rVV10", "program": "dft", "energy_above_hull_meV_per_atom": 28, "band_gap_eV": 0.36, "magnetic_order": "antiferromagnetic", "kind_of_order_is_decided_in_this_method": false}, "run_times": {"this_property": ["HSE06 single point with band energies (40 atoms, 4 k-points, bands at 4 k-points, spin-polarised): 3.0 min on 32 vCPUs (Intel Xeon).", "PBEsol+U single point (40 atoms, 4 k-points, spin-polarised): 33 s on 4 vCPUs (Intel Xeon).", "HSE06 single point (40 atoms, 4 k-points, spin-polarised): 43 s on 32 vCPUs (Intel Xeon).", "Together these used 2.0 vCPU-hours."]}}